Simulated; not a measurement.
{"formula": "Sc2Pt2CuZn", "space_group": "Ibam", "property": "Bader charges", "method": {"name": "r²SCAN, with Bader's analysis of the density", "program": "our DFT code", "known_error": "In our tests on over 100 crystals, our DFT code's and VASP's mean charges of an element differed by 0.01 e in the median, and by about 0.3 e at most, in perchlorates, where our DFT code's match a calculation with all the electrons."}, "notes": ["A Bader charge is not an oxidation state: in a salt it's usually smaller, and in an alloy it also counts how the atoms share the space.", "Our own script averages the atoms' charges, and gives any maximum of the density on a bond between two like atoms of a non-metal or metalloid to those atoms.", "Electrons between the atoms, as in an electride, count as an atom's unless the density has a maximum there.", "The values leave out spin–orbit coupling."], "structure": {"cell": {"a": 5.395, "b": 13.92, "c": 5.427}, "sites": [["Sc", "8j", 0.2435, 0.1751, 0], ["Pt", "8j", 0.2461, 0.371, 0], ["Cu", "4a", 0, 0, 0.25], ["Zn", "4b", 0.5, 0, 0.25]], "relaxed_in": "r²SCAN", "starting_structure": "a calculated one from the Alexandria database"}, "values": {"mean_charges_e": {"Sc": 1.68, "Pt": -1.78, "Cu": -0.02, "Zn": 0.23}, "mean_basin_volumes_Å3": {"Sc": 10.8, "Pt": 26.8, "Cu": 13.6, "Zn": 13.2}}, "ground_state": {"method": "r²SCAN", "program": "our DFT code", "energy_above_hull_meV_per_atom": 56, "magnetic_order": "none"}, "run_times": {"this_property": ["Our DFT code, r²SCAN single point with Bader charges (12 atoms, 480 k-points): 19 s on 16 vCPUs (AMD EPYC)."]}}